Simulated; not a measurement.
{"formula": "Ba2YGaS5", "space_group": "P-1", "property": "Seebeck coefficient against doping and temperature", "of": {"carriers": "holes"}, "method": {"name": "Boltzmann equation at a constant relaxation time, on r²SCAN's bands with spin–orbit coupling and without rVV10", "program": "The DFT code and BoltzTraP2 26.3.1", "known_error": "In our only tests with gaps over 1 eV in r²SCAN, on three oxides and TiCoSb, whose gaps reach 2.2 eV, it fell short of all 14 measured coefficients, typically by a third. Our checks add no k-points between the lines that a note describes, so a value can occasionally be off by several times what they show, above all where many bands cross near an edge, as in a supercell."}, "notes": ["Each mass is that of one parabolic band with as many holes and the same conductivity or Seebeck coefficient.", "The values without an axis are for grains of all orientations side by side. In so low a symmetry the axes are the conductivity's principal ones, which are found anew at each doping and temperature.", "While one sign of carrier conducts, the coefficient depends on how the relaxation time changes with energy, and not on its length. The second set of values has scattering in proportion to the density of states, which in doped crystals missed measurements by more, nearly always falling short, and sometimes had the wrong sign.", "The highest power factor is sought among the dopings of 10¹⁷ to 10²¹ per cm³ that give the coefficient the carriers' own sign, and leave the Fermi level within 0.5 eV of the gap.", "Doping only moves the Fermi level in the static crystal's bands, which is crude at 10²¹ per cm³. Phonon drag and polarons are left out, and whether the crystal can be so doped or so heated isn't calculated.", "The remaining notes are on the crystal's structure and ground state.", "The gap in r²SCAN+rVV10 is typically 20 to 30% too narrow, by our tests."], "values": {"net_doping_per_cm3": [1e+18, 1e+19, 1e+20, 1e+21], "seebeck_coefficient_microvolt_per_K": {"300 K": [516, 321, 146, 53], "600 K": [632, 434, 245, 102], "900 K": [707, 509, 315, 145]}, "seebeck_coefficient_with_scattering_by_density_of_states_microvolt_per_K": {"300 K": [452, 257, 83, -28], "600 K": [551, 353, 162, 5], "900 K": [618, 420, 225, 50]}, "seebeck_coefficient_by_axis_microvolt_per_K": {"best conducting": {"300 K": [513, 317, 141, 42], "600 K": [621, 424, 234, 84], "900 K": [689, 491, 297, 123]}, "second": {"300 K": [532, 336, 164, 58], "600 K": [653, 455, 265, 116], "900 K": [732, 534, 340, 186]}, "third": {"300 K": [519, 324, 149, 92], "600 K": [661, 464, 279, 148], "900 K": [750, 552, 358, 172]}}, "conductivity_over_relaxation_time_1e18_per_ohm_m_s": {"300 K": [0.028, 0.28, 2.5, 12], "600 K": [0.018, 0.18, 1.6, 10], "900 K": [0.012, 0.12, 1.1, 8.1]}, "conductivity_over_relaxation_time_by_axis_1e18_per_ohm_m_s": {"best conducting": {"300 K": [0.063, 0.62, 5.4, 25], "600 K": [0.038, 0.38, 3.4, 19], "900 K": [0.023, 0.23, 2.2, 15]}, "second": {"300 K": [0.012, 0.12, 1.1, 7.4], "600 K": [0.0087, 0.086, 0.82, 5.8], "900 K": [0.0062, 0.062, 0.6, 4.9]}, "third": {"300 K": [0.01, 0.1, 0.91, 5.5], "600 K": [0.0074, 0.073, 0.69, 5.3], "900 K": [0.0057, 0.057, 0.55, 4.6]}}, "fermi_level_below_the_valence_band_top_eV": {"300 K": [-0.09, -0.03, 0.05, 0.18], "600 K": [-0.26, -0.14, -0.01, 0.15], "900 K": [-0.46, -0.28, -0.1, 0.11]}, "conductivity_mass_in_electron_masses": {"300 K": [1.0, 1.0, 1.1, 2.3], "600 K": [1.6, 1.6, 1.7, 2.8], "900 K": [2.4, 2.4, 2.5, 3.5]}, "seebeck_mass_in_electron_masses": {"300 K": [1.2, 1.2, 1.3, 1.8], "600 K": [1.5, 1.5, 1.5, 1.8], "900 K": [1.7, 1.7, 1.8, 1.9]}, "highest_power_factor_over_relaxation_time_1e10_W_per_m_K2_s": {"300 K": 5.2, "600 K": 12, "900 K": 17}, "doping_at_that_power_factor_per_cm3": {"300 K": 1e+20, "600 K": 4e+20, "900 K": 7e+20}, "seebeck_coefficient_at_that_power_factor_microvolt_per_K": {"300 K": 148, "600 K": 157, "900 K": 170}, "gap_of_these_bands_eV": 2.42}, "structure": {"cell": {"a": 7.045, "b": 8.379, "c": 9.061, "alpha": 103.61, "beta": 103.15, "gamma": 107.5}, "sites": [["Ba", "2i", 0.1306, 0.4755, 0.2878], ["Ba", "2i", 0.1659, 0.9916, 0.2967], ["Y", "2i", 0.4964, 0.2293, 0.9976], ["Ga", "2i", 0.3047, 0.3712, 0.6876], ["S", "2i", -0.0052, 0.2429, 0.4949], ["S", "2i", 0.209, 0.9119, 0.9469], ["S", "2i", 0.2153, 0.4079, 0.9239], ["S", "2i", 0.4819, 0.6478, 0.6893], ["S", "2i", 0.4876, 0.1892, 0.6866]], "relaxed_in": "r²SCAN+rVV10", "starting_structure": "a guess, made by putting other elements into another crystal's structure, and relaxing or resizing it with learned potentials"}, "ground_state": {"method": "r²SCAN+rVV10", "program": "dft", "energy_above_hull_meV_per_atom": 0, "magnetic_order": "none"}, "notes_on_the_results": {"notes": ["The bands have a gap of 2.42 eV, against a gap of 2.43 eV without spin–orbit coupling.", "Within 0.3 eV of their top, the valence bands have maxima at Γ (one valley), at Γ (one valley, 0.18 eV lower) and at the zone-boundary point k = (0.5, 0, −0.5) (one valley, 0.29 eV lower). Here k is in the reciprocal axes of the conventional cell. Valleys with a barrier of under 15 meV between them count as one. Where two bands cross, the interpolation can make the crossing look like a valley.", "The sums count the calculated bands' states within 1.2 eV of the band edges, with BoltzTraP2's limit on the Fermi function's argument (fd._FD_XMAX) set to 60. For the second set, our script finds the mean squared velocity at each energy in bins of 0.005 meV, on up to eight randomly shifted k-meshes.", "BoltzTraP2 interpolated the bands from 940 k-points that symmetry leaves distinct, and misses further points near the edges by about 1 meV. The crystal's lattice planes lie up to 8.3 Å apart, so each k-point near a band edge was put on a line of 12 across the zone, at right angles to those planes. As a check, the sums were repeated with lines of half as many, and with a Fourier series that is smoother from one line to the next, each time with other random shifts. That changes the given tables of Seebeck coefficients and conductivities by 4% or less, with a coefficient's size taken as at least 86 μV/K and at most 500."]}, "run_times": {"this_property": ["r²SCAN single point, 2 runs (18 atoms): 9 s (36 k-points) and 15 s (96 k-points) on 16 vCPUs (AMD EPYC).", "r²SCAN single point with band energies, 3 runs (18 atoms, 36 k-points): from 9 s (bands at 14 k-points) to 18 s (bands at 93 k-points) on 16 vCPUs (AMD EPYC), summing to 36 s.", "r²SCAN+SOC single point with band energies, 3 runs (18 atoms, 36 k-points): from 45 s (bands at 50 k-points) to 3.9 min (bands at 177 k-points) on 16 vCPUs (Intel Xeon), summing to 6.3 min.", "r²SCAN+SOC single point with band energies, 3 runs (18 atoms, 36 k-points): from 2.9 min (bands at 223 k-points) to 3.6 min (bands at 222 k-points) on 16 vCPUs (Intel Xeon), summing to 9.4 min.", "BoltzTraP2, band interpolation and Boltzmann transport, 3 runs (18 atoms, 15 bands): from 14 s (628 irreducible k-points) to 19 s (940 irreducible k-points) on 4 vCPUs (AMD EPYC), summing to 51 s.", "BoltzTraP2, band interpolation and search for valleys (18 atoms, 15 bands, 278 irreducible k-points): 3 s on 4 vCPUs (AMD EPYC).", "Together these used 4.5 vCPU-hours."]}}